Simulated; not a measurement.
{"formula": "CuSiF6", "space_group": "P-1", "property": "magnetic ground state among collinear orders", "method": {"name": "r²SCAN", "program": "dft", "known_error": "On insulators without a U in our tests, it told rightly whether a magnet has a net moment or is an antiferromagnet in 124 of 135, missed measured ordered moments by 0.4 μB on average, and gave an order to 9 of 22 that really have none. Its competing phases and elements may have used any of our builds. Put on one zero, their energies agreed within 0.13 meV per atom in nine of ten, but about one magnetic run in fifty ended in another state."}, "notes": ["The moments are spins alone, and a site's is that within a sphere whose radius is about 0.4 of its atom's shortest bond.", "A label such as F2 counts that element's sites, in the structure's order."], "caution": "Some of these results are doubtful; see the notes after them.", "values": {"magnetic_order": "ferromagnetic", "kind_of_order_is_decided_in_this_method": false, "net_moment_μB_per_formula_unit": 1.0, "magnetisation_T": 0.13, "site_moments_μB": {"Cu": 0.81, "F2": 0.04, "F1": 0.04}, "list_of_orders_from_another_structure_or_filling": [{"order": "parallel spins", "energy_meV_per_magnetic_atom": 0}, {"order": "spins opposed in all of the Cu–Cu pairs at 4.73 Å, all at 4.88 Å and all at 5.02 Å", "energy_meV_per_magnetic_atom": 0.0}, {"order": "spins opposed in all of the Cu–Cu pairs at 4.73 Å, none at 4.88 Å and all at 5.02 Å", "energy_meV_per_magnetic_atom": 0.0}, {"order": "spins opposed in none of the Cu–Cu pairs at 4.73 Å, all at 4.88 Å and none at 5.02 Å", "energy_meV_per_magnetic_atom": 0.3}]}, "structure": {"cell": {"a": 4.728, "b": 4.881, "c": 5.023, "alpha": 63.03, "beta": 89.78, "gamma": 61.38}, "sites": [["Cu", "1a", 0, 0, 0], ["Si", "1f", 0.5, 0, 0.5], ["F", "2i", 0.1499, 0.1227, 0.262], ["F", "2i", 0.2635, 0.1268, 0.7298], ["F", "2i", 0.4191, 0.4184, 0.2871]], "relaxed_in": "r²SCAN", "starting_structure": "a calculated one from the Alexandria database"}, "ground_state": {"method": "r²SCAN", "program": "dft", "energy_above_hull_meV_per_atom": 2}, "notes_on_the_results": {"notes": ["By their coarse meshes of k-points, the list's energies can be several meV off.", "The runs in the list of orders had another structure, spin state or filling of the orbitals than the ground state, so their energies don't measure the coupling of its spins.", "The lowest orders that were compared lie within 1 meV per magnetic atom of each other, so in this method the crystal would order only below about 10 K, if at all, unless other pairs of spins couple more strongly.", "The crystal's relaxation began in space group R-3 with 8 atoms in the primitive cell, and didn't keep that symmetry.", "The magnetic order is undecided, since the lowest states are too close to rank with confidence. One of them has opposed spins and no net moment, and the values are for another.", "This is the lowest state found from 15 collinear starts. The list's distances and energies, per Cu, are from rougher runs with fewer k-points, on one structure close to the final one. With the two compared states relaxed and with the full k-points, the best other state lies within 0.1 meV per Cu of it. The gap depends on the order: in r²SCAN and on the same k-points, another state, with opposed spins and no net moment, has a gap that is 0.09 eV wider. The list leaves out further states, from +0.3 up.", "The starting structure's symmetry leaves electrons in a partly filled degenerate level, so strains that split it were tried too, and led to this state.", "Parallel spins gain 292 meV per Cu on leaving the crystal's symmetry, under which the electrons share a degenerate level's orbitals equally. That comes from filling some of those orbitals rather than others, together with the distortion, and mostly from the filling if the atoms hardly move.", "Without a U, the gap in r²SCAN of a compound with moments on an open d shell can be several times too narrow."]}}